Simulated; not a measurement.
{"material": "amorphous In₆₇Zn₃₃ oxide", "nominal_atomic_percent": {"In": 28.69, "O": 57.17, "Zn": 14.13}, "how_its_cells_were_made": "The learned potential PET-MAD-S 1.6 cooled 6 melts of about 99 atoms (starting temperature 3100 to 3500 K) at 70 to 230 K/ps, with its pressure corrected to DFT's, to 45% of their starting temperature, and then to 300 K in a few ps. VASP, in r²SCAN+rVV10 without spin, then relaxed each glass's atoms and volume at 0 K. Springs kept the hot anions from pairing. So fast a quench leaves more disorder than a real glass has, and the composition may really crystallise or unmix.", "cell": "Number 1 of 6. One cell's values scatter about the glass's.", "atoms_in_the_cell": {"In": 28, "O": 56, "Zn": 14}, "structure": {"method": "A learned potential's quench, last relaxed in r²SCAN+rVV10 by our DFT code.", "cubic_cell_side_angstrom": 10.924, "positions_angstrom": {"In": [[8.53, 10.77, 3.34], [2.32, 7.72, 2.21], [2.35, 0.65, 9.34], [9.95, 1.45, 8.77], [2.38, 5.07, 4.7], [1.97, 5.75, 7.66], [0.07, 0.65, 0.98], [7.96, 4.38, 3.68], [9.17, 8.94, 9.11], [4.72, 7.32, 4.95], [5.46, 4.28, 5.75], [9.93, 10.27, 6.37], [4.52, 1.0, 6.4], [9.92, 7.56, 3.9], [6.82, 7.79, 2.12], [1.85, 3.58, 10.63], [7.1, 3.71, 8.68], [1.33, 2.03, 6.5], [10.4, 5.03, 6.16], [1.5, 8.57, 9.81], [8.11, 2.59, 0.83], [4.27, 8.76, 7.73], [4.81, 4.96, 2.57], [9.78, 5.86, 9.89], [10.68, 5.04, 2.09], [7.66, 6.92, 6.87], [2.71, 2.53, 2.78], [4.55, 10.24, 3.01]], "O": [[0.2, 9.24, 5.01], [3.99, 3.64, 4.16], [5.35, 0.37, 4.67], [7.32, 0.94, 2.14], [0.49, 7.0, 2.61], [5.02, 7.61, 9.37], [3.46, 8.87, 5.76], [2.83, 7.61, 0.24], [9.36, 1.18, 10.76], [3.55, 3.89, 1.25], [1.6, 1.5, 4.41], [6.12, 5.66, 4.2], [1.13, 4.04, 3.35], [0.34, 4.95, 0.15], [2.67, 0.68, 7.21], [8.45, 9.0, 7.06], [8.4, 4.21, 10.3], [7.14, 4.86, 6.97], [1.26, 10.42, 10.76], [0.93, 2.26, 8.97], [2.12, 7.82, 7.94], [7.8, 7.02, 0.48], [3.86, 5.71, 6.24], [7.99, 1.92, 7.99], [10.81, 5.37, 8.14], [1.37, 2.18, 1.21], [3.5, 2.22, 9.98], [5.64, 10.59, 7.54], [6.64, 3.84, 1.89], [8.53, 8.79, 2.96], [8.25, 6.95, 8.84], [10.49, 0.45, 2.98], [9.54, 3.52, 5.05], [5.05, 2.84, 7.25], [5.53, 9.53, 1.19], [3.41, 6.46, 3.44], [5.3, 6.42, 1.17], [10.55, 7.83, 10.16], [5.6, 4.5, 9.88], [3.41, 9.81, 9.36], [1.51, 4.02, 6.38], [5.97, 8.03, 6.5], [8.94, 5.95, 2.81], [6.87, 2.89, 4.76], [6.45, 1.69, 10.5], [8.2, 0.17, 5.33], [2.9, 4.97, 9.34], [4.43, 1.35, 2.22], [7.43, 9.82, 9.88], [9.44, 3.21, 2.34], [10.29, 1.42, 6.59], [5.72, 8.61, 3.67], [9.11, 6.52, 5.49], [1.05, 6.46, 5.61], [10.57, 10.34, 8.41], [2.55, 9.68, 2.85]], "Zn": [[4.21, 6.07, 10.41], [6.87, 5.28, 0.39], [6.77, 10.84, 0.52], [1.21, 10.57, 3.91], [4.34, 8.88, 10.8], [10.73, 2.49, 3.72], [5.95, 1.87, 3.41], [6.81, 9.83, 6.09], [6.81, 7.76, 9.93], [4.19, 3.6, 8.78], [8.35, 2.13, 5.94], [6.76, 0.52, 8.86], [1.67, 8.27, 5.98], [4.83, 2.44, 0.49]]}}, "density": {"method": "The volume that VASP's r²SCAN+rVV10 gave after the learned potential's quench.", "known_error": "It was 4% from the measured density (root mean square) in 45 oxide glasses and dense films.", "g_per_cm3": 6.4}, "thermal_conductivity": {"method": "Calculated by the harmonic theory of Allen and Feldman, in r²SCAN+rVV10 without spin, by our plane-wave PAW DFT code. That relaxed the cell's atoms again at its volume, to 0.003 eV/Å, and found its force constants by perturbation theory, at 500 eV and Γ. They were interpolated to 4×4×4 wavevectors, with the long-ranged forces of the Born charges. A mode's diffusivity sums its couplings to the others by the heat flux, and we gave that sum's delta function a Gaussian's standard deviation of 0.97 meV, which is four spacings of the lower half of the modes. The modes have Bose–Einstein statistics, and the structure is frozen at every temperature. Anharmonicity, the long free paths of sound waves, any electrons' heat and a film's interfaces are left out.", "known_error": "It usually reads low, and it failed its check on films. For about 55 bulk oxide glasses at room temperature, it gave a median 0.8 of the measured value, and 0.65 to 1.1 for eight in ten. About a quarter of those were measured as diffusivities, which we multiplied by our own heat capacities. For 19 oxide and nitride films the median was 0.8 too, but that range was 0.5 to 1.6, and it predicted the changes between one laboratory's films no better than assuming none. In–Zn and In–Ga–Zn oxides read 0.45 to 0.75, and no oxide of Hf or Zr could be checked. Other temperatures are nearly unchecked, and the cold values can be much lower still, as Si₃N₄'s was at 100 K.", "cautions": ["Some of these results are doubtful; see the notes after them."], "at_300_k_w_per_m_k": 0.714, "along_x_y_and_z_at_300_k_w_per_m_k": [0.688, 0.706, 0.748], "by_temperature_w_per_m_k": {"100 K": 0.424, "150 K": 0.544, "200 K": 0.624, "250 K": 0.678, "300 K": 0.714, "400 K": 0.757, "500 K": 0.78, "600 K": 0.794}, "notes_on_the_results": {"cautions": ["In this cell, the Bragg reflections are near or over our limit for a glass, so there may be some crystalline order."]}}, "dielectric_response": {"method": "Perturbation theory in r²SCAN+rVV10 by our DFT code, on a shifted 2×2×2 mesh, with the ions' part from the harmonic modes at Γ. One soft mode can dominate that part in a cell.", "known_error": "These weren't themselves checked against measurements. In 356 oxide cells both constants were a median 2% above those of a method in VASP, whose static constant erred by about 25% against measured oxides. That one was 1.6 to 1.8 times too high for five of nine films with much La or Zr, and only 0.4 to 0.6 of the four highest measured constants, those of Nb₂O₅, SrTa₂O₆, LaLuO₃ and a bismuth borate.", "electronic_dielectric_constant": 4.41, "static_dielectric_constant": 14.3, "mean_born_charges_e": {"In": 3.17, "O": -2.12, "Zn": 2.16}}, "notes_on_the_results": {"remarks": ["3 of the 6 melts showed Bragg peaks at first, and ended amorphous only when cooled again, faster."]}, "run_times": ["r²SCAN+rVV10 relaxation, perturbation theory with a field and Allen–Feldman sums in our DFT code (98 atoms): 634 s on 16 vCPUs (AMD EPYC)."]}